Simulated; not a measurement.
{"formula": "C14H14N12O6Zn", "space_group": "P-1", "property": "point defect", "of": {"defect": "O vacancy", "site": ["O", "2i", 0.3107, 0.1684, 0.0032]}, "method": {"name": "r²SCAN+rVV10 supercell at one k-point, searched from several starting structures in PBEsol, corrected for its size, and set against HSE06's band edges", "program": "VASP 6.6.1, with our DFT code for the band edges and the permittivity, and pydefect 0.10.1 for the correction", "known_error": "Seven anion vacancies' levels were 0.6 eV from measured ones on average; formation energies were 0.5 eV off for Schottky and Frenkel pairs, nearly all in halides, and a like calculation of neutral oxygen vacancies was 0.8 eV off."}, "notes": ["Charges from +2 to −2 were calculated, in a supercell of 141 atoms whose images lie 11.2 Å apart. There, at one mean-value k-point, away from Γ, VASP relaxed 17 defect structures with PBEsol, and then, with r²SCAN+rVV10, the best at each charge that the defect held. A relaxation stops, often at its first step in the second functional, once it is predicted to gain under 4 meV more in the first or 8 meV in the second, and that gain is counted. One that runs out of steps may have up to 50 meV left. The size correction (after Kumagai and Oba) uses a static permittivity of 3.0 to 4.7 by axis. Of three sites it is on the one that is lowest at a charge of 0, by 0.82 and 1.17 eV in PBEsol. Its other charges were started only there, and on another site its levels may differ.", "Only the nearest neighbours are listed, so longer bonds may be left out.", "The remaining notes are on the crystal's structure and ground state.", "The gap in r²SCAN+rVV10 is typically 20 to 30% too narrow, by our tests."], "caution": "Some of these results are doubtful; see the notes after them.", "values": {"stable_charges": null, "transition_levels": null, "formation_energy_with_fermi_level_at_valence_band_top_eV": null, "formation_energy_with_fermi_level_in_mid_gap_eV": null}, "structure": {"cell": {"a": 7.336, "b": 7.934, "c": 8.598, "alpha": 90.79, "beta": 95.72, "gamma": 115.65}, "sites": [["Zn", "1a", 0, 0, 0], ["C", "2i", 0.1553, 0.2563, 0.4936], ["C", "2i", 0.1636, 0.8841, 0.7275], ["C", "2i", 0.1699, 0.7959, 0.5887], ["C", "2i", 0.1616, 0.164, 0.3561], ["C", "2i", 0.1993, 0.5989, 0.1982], ["C", "2i", 0.2153, 0.7873, 0.1438], ["C", "2i", 0.3308, 0.3354, 0.6133], ["O", "2i", 0.0553, 0.7741, 0.0635], ["O", "2i", 0.3107, 0.1684, 0.0032], ["O", "2i", 0.3739, 0.9328, 0.1838], ["N", "2i", 0.0106, 0.723, 0.4793], ["N", "2i", 0.0029, 0.0973, 0.245], ["N", "2i", 0.3517, 0.4566, 0.7333], ["N", "2i", 0.3931, 0.6037, 0.2583], ["N", "2i", 0.4735, 0.5074, 0.1868], ["N", "2i", 0.491, 0.2967, 0.6158], ["H", "2i", 0.0993, 0.5625, 0.2908], ["H", "2i", 0.1335, 0.4911, 0.1021], ["H", "2i", 0.2944, 0.9428, 0.8153], ["H", "2i", 0.2948, 0.1446, 0.3349], ["H", "2i", 0.3067, 0.7837, 0.5658], ["H", "2i", 0.359, 0.2957, 1.0497], ["H", "2i", 0.3649, 0.1005, 0.0764]], "relaxed_in": "r²SCAN+rVV10", "starting_structure": "a measured one from the Crystallography Open Database"}, "ground_state": {"method": "r²SCAN+rVV10", "program": "our DFT code", "energy_above_hull_meV_per_atom": 254, "magnetic_order": "none"}, "notes_on_the_results": {"notes": ["The band edges are HSE06's, by our DFT code, 4.1 eV apart. Aligned by the mean electrostatic potential, HSE06's valence-band top lies 0.68 eV below r²SCAN+rVV10's, and its conduction-band bottom 0.49 eV above r²SCAN+rVV10's, whose gap is 2.98 eV with the supercell's settings. Unless it is said below, a deep level stays put while those edges move, so its depth changes by that edge's shift.", "The defect's levels aren't settled, since at a charge of +2 and 0 a run didn't finish or didn't settle.", "The study goes on without counting those runs of the defect, so none of the numbers below is settled. As the Fermi level rises through the gap, the defect's charge goes from +2 to 0. (+2/0) lies 1.42 eV above the valence-band top and 2.72 eV below the conduction-band bottom. It takes more than one electron at once (negative U), and there the charge +1 lies 0.49 eV higher.", "At a charge of 0, its 2 nearest H (at first 0.99 Å away) move by 0.5 to 0.7 Å inwards, and two H have formed a bond of 0.76 Å. At a charge of +2, one H atom nearby moves 1.4 Å away from the site, and then has 1 N at 1.06 Å, while one other H atom moves 1.1 Å away from the site, and 4 atoms have between them formed 1 H–O bond of 1.05 Å and 1 H–N bond of 1.06 Å.", "Formation energy, not settled: 1.34 eV with the Fermi level in mid-gap (−1.49 eV at the valence-band top and 1.34 eV at the conduction-band bottom), with a chemical potential, counted from the element at 0 K, of −2.29 eV for O, in equilibrium with elemental C, solid C₃H₆N₆ and solid NH₄CH₂O₂N from the Materials Project. By these energies the crystal can't form from H₂, N₂ and O₂ at 1000 K and 1 bar (−0.71 eV for H, −1.03 eV for N and −1.10 eV for O), so, of the growths that its competing phases allow, the one that needs the least of those gases is taken, whether or not it is the best. Where the energy is below zero, the defect would form until it had moved the Fermi level. These energies put the crystal 250 meV per atom above its competing phases of other formulas, so it is taken as level with them, which narrows the chemical potentials' range or fixes them.", "At a charge of +2 the defect can capture an electron from the conduction-band bottom, which frees 2.23 eV. Its luminescence isn't settled, since its levels aren't, so these numbers are only for information. The atoms then move, by 3.0 amu^½ Å in mass-weighted distance, and give 0.52 eV to phonons, so the emission peaks at 1.71 eV. Of that relaxation, 0.18 eV is the correction for the cell's size, mostly for the ions' polarisation beyond it. The motion and its forces are only those within the cell. By the forces that set off that motion, the phonons' mean energy is 95 meV, and so the Huang–Rhys factor is 5.5. That makes the band 0.52 eV wide at half its height in the cold, and 0.53 eV at 300 K. The two states' parabolas cross 1.4 eV up, which is the classical barrier to capture without light. Any error in HSE06's gap passes into these energies. This capture is at the level (+2/+1), 1.91 eV above the valence-band top and 2.23 eV below the conduction-band bottom. That isn't among the levels above, since the state at a charge of +1 misses being stable by 0.49 eV where it comes nearest. In that state, with one unpaired electron and 60% of the atoms' spin on three N, one H atom nearby moves 1.4 Å away from the site, and then has 1 N at 1.02 Å, while one other H atom moves 1.1 Å away from the site, and 4 atoms have between them formed 1 H–O bond of 1.02 Å and 1 H–N bond of 1.02 Å.", "At a charge of +2 and 0 at least one starting structure didn't settle, or rearranged the whole cell, and is left out.", "The remaining notes are on the crystal's structure and ground state.", "Its volume ends 7% smaller than in the measured structure from which it began. The calculation leaves out thermal and zero-point expansion."]}, "run_times": {"this_property": ["Our DFT code, r²SCAN single point, 2 runs (47 atoms): 8 s (3×3×3 k-mesh) and 25 s (100 k-points) on 16 vCPUs (AMD EPYC).", "Our DFT code, r²SCAN single point with band energies, 3 runs (47 atoms, 3×3×3 k-mesh): from 10 s (bands at 15 k-points) to 32 s (bands at 108 k-points) on 16 vCPUs (AMD EPYC), summing to 63 s.", "Our DFT code, HSE06 single point with band energies (47 atoms, 18 k-points, bands at 4 k-points): 4.7 min on 16 vCPUs (Intel Xeon).", "Our DFT code, r²SCAN single point with band energies (47 atoms, 48 k-points, bands at 4 k-points): 6 s on 16 vCPUs (AMD EPYC).", "Our DFT code, r²SCAN DFPT Γ-point phonons, permittivity and Born charges with their ground state (47 atoms, 3×3×3 k-mesh, further k-points of its own for the field's response): 2.8 min on 16 vCPUs (Intel Xeon).", "pydefect, finite-size charge corrections, 14 runs: 2 to 3 s each on 4 vCPUs, summing to 34 s.", "Its runs, timed or not, include those on the perfect crystal, and any on an element, but not those behind its hull of competing phases."]}}